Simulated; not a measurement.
{"step": "SiH2F* → SiHF* + H*", "face": "NiSi₂(111)", "about": "Part of a network of reactions for the thermal atomic layer deposition of NiSi2 on itself. The slab was cut from the crystal at rev-vdW-DF2's lattice (a = 5.437 Å), and is 10.9 Å thick, with its lowest 50% of atoms held and Si outermost. In rev-vdW-DF2 it had the lowest surface energy of 18 endings of 9 low-index faces that aren't polar, each in its smallest cell, at chemical potentials midway between those of the film's equilibria with its two neighbouring solids. In rev-vdW-DF2's tests of this slab with Cl, CO and an adatom, a finer k-mesh than the energies' moved an energy of adsorption by up to 0.02 eV (2.5%), a wider cell (where the site was the same) by 0.009 eV (1.1%), and more held layers by 0.01 eV (1.2%), where the percentages are of those energies' mean size.", "method": "Plane-wave PAW DFT in our DFT code. rev-vdW-DF2 made the structures and vibrations, from starts that learned potentials proposed, and r²SCAN+rVV10, optB88-vdW and RPBE are single points on those structures. optB88-vdW is close kin to rev-vdW-DF2, so their agreement shows little, and RPBE has no dispersion, so it binds large fragments too weakly. A star marks what is adsorbed. Each fragment is alone in its cell on a clean face, where a film that grows is crowded and rough. Energies are electronic, with no zero-point energy unless they say so. The slab is Ni36Si72, with its lowest 54 atoms held, in a cell of 1.15 nm² by 27.5 Å, with a dipole correction. Its k-mesh is 2×2 shifted for structures and 3×3 shifted for energies, which are extrapolated from a Gaussian smearing of 0.2 eV. Each energy had a search for lower electronic states. rev-vdW-DF2's also tested for a magnet, and the other methods have spin only where it found one. Wavenumbers are with the slab held still, so by the reduced mass the stretch of a bond to one of its atoms is too low, by up to about half where that atom is much the lighter. Reactants and products are each at their lowest found, and apart, from runs that aren't among those timed here. Atoms count as bonded within 1.22 times the sum of their covalent radii plus 0.1 Å, and hollows of different stacking aren't told apart.", "search": "The learned potential PET-MAD began 18 scans and 40 guesses with the bonds half made, and refined the lowest, which it also tried at 24 other places. Another learned potential climbed from 32 copies of the lowest tops. DFT tried 3 of the lowest paths, and a lower one may exist. Moves between sites and conformers are taken to be faster than the step. One calculator jumped between all these structures, which is the likely cause of any warning on its trajectory's energy.", "known_errors": ["Against 15 barriers of small molecules on Ru, Rh, Ir and NiAl, derived from measurements (three are those of functionals that match molecular beams, one of them RPBE), the mean absolute error was 0.41 eV (46% of the mean size) in rev-vdW-DF2, 0.50 (55%) in r²SCAN+rVV10, 0.35 (39%) in optB88-vdW and 0.16 (18%) in RPBE. On average rev-vdW-DF2 put the 7 from the gas 0.56 eV (77%) too low, the 5 splittings on the surface 0.29 eV (31%) too low and the 3 recombinations 0.28 eV (22%) too high. In rev-vdW-DF2, 29 differences between them of over 0.2 eV (0.87 on average) were 58% off, and 86% had the right sign. So rev-vdW-DF2 missed our pass mark (0.2 eV and 25%, with differences under 50% off and 85% right in sign). RPBE met it. Trends between faces are barely tested. No measured case had a halogen, a precursor or a large ligand, or was on Mo or a silicide.", "A random 162 steps were searched again on PET-MAD alone, about three times as hard and from another seed. In rev-vdW-DF2 its top was over 0.1 eV lower (about 14% of a typical barrier) in 24, and that much higher in 11. Only 10 of the lower ones were converged saddles that lead to the products, and those were at most 0.5 eV lower.", "As a test of the program alone, VASP made r²SCAN+rVV10 single points on the same structures for 1099 steps of smaller fragments without spin. Its barriers differed from our DFT code's by a mean 0.004 eV (0.6% of their mean size), and by at most 0.03."], "outcome": "The top is a saddle that was converged on DFT's forces, with a negative curvature along its mode. DFT relaxations from its two sides gave the structures before and after it. Those could stop at 0.05 eV/Å, so either may be a shelf and no true minimum.", "top_above_the_reactants_eV": {"rev-vdW-DF2": 0.67, "r²SCAN+rVV10": 0.71, "optB88-vdW": 0.74, "RPBE": 0.72, "range": "0.07 eV, 10% of their mean size (0.07 eV without RPBE)"}, "reaction_energy_eV": {"rev-vdW-DF2": 0.05, "r²SCAN+rVV10": 0.04, "optB88-vdW": 0.08, "RPBE": 0.06, "range": "0.04 eV, of values near zero (0.04 eV without RPBE)", "signs": "agree"}, "rates": {"about": "By transition-state theory, at kT/h over the highest in free energy of the top and the two sides, with no tunnelling, diffusion or count of equivalent paths. Where two fragments meet, a constant is per site, and is to be multiplied by both coverages. The adsorbate's atoms vibrate harmonically on a rigid slab, with imaginary modes and those under 50 cm⁻¹ raised to that, which understates the entropy of what is loosely bound.", "°C": [200, 300, 400], "forward": {"rev-vdW-DF2_zero_point_change_to_the_top_eV": -0.06, "rev-vdW-DF2_prefactor_over_the_top_at_300_°C_per_s": "7.5e+11", "log10_rate_constant_per_s": {"rev-vdW-DF2": [5.4, 6.5, 7.3], "r²SCAN+rVV10": [4.9, 6.2, 7.0], "optB88-vdW": [4.6, 5.9, 6.8], "RPBE": [4.8, 6.1, 7.0], "range": [0.8, 0.6, 0.5], "range_without_RPBE": [0.8, 0.6, 0.5]}}, "backward": {"rev-vdW-DF2_zero_point_change_to_the_top_eV": -0.03, "rev-vdW-DF2_prefactor_over_the_top_at_300_°C_per_s": "3.0e+12", "log10_rate_constant_per_s": {"rev-vdW-DF2": [6.2, 7.3, 8.1], "r²SCAN+rVV10": [5.7, 6.9, 7.7], "optB88-vdW": [5.7, 6.9, 7.7], "RPBE": [5.7, 6.9, 7.8], "range": [0.5, 0.4, 0.4], "range_without_RPBE": [0.5, 0.4, 0.4]}}}, "in_rev-vdW-DF2": {"apart": {"SiH2F*": "Si to 1 Si", "SiHF*": "Si to 1 Ni and 2 Si", "H*": "H to 1 Si"}, "along_the_path": {"before": {"eV_against_the_top_on_the_structures_mesh": -0.67, "parting_Si2–H3_Å": 1.5, "bonded": "Si to 1 Si"}, "top": {"eV_against_the_top_on_the_structures_mesh": 0.0, "parting_Si2–H3_Å": 1.75, "bonded": "Si to 1 Ni and 2 Si; H to 1 Si"}, "after": {"eV_against_the_top_on_the_structures_mesh": -0.64, "parting_Si2–H3_Å": 3.2, "bonded": "Si to 1 Ni and 2 Si; H to 1 Si"}}, "at_the_top": {"bonds_to_the_slab_Å": {"Si2–Si(s)": [2.35, 2.81], "Si2–Ni(s)": [2.64], "H3–Si(s)": [1.65]}, "own_bonds_Å": {"F1–Si2": 1.63, "Si2–H3": 1.75, "Si2–H4": 1.49}, "bader_charge_e": -0.36, "bader_charges_e": {"F1": -0.86, "Si2": 1.78, "H3": -0.66, "H4": -0.62}, "work_function_eV": {"clean": 4.74, "with_it": 4.91}, "d_band_centre_of_the_bonded_atoms_when_clean_eV": -2.67, "largest_move_of_a_slab_atom_Å": 0.08, "wavenumbers_cm-1": "110i 71 134 191 282 439 651 698 779 848 1404 2119", "structure_Å": "F1 0.00 0.00 2.78; Si2 -0.05 1.23 1.71; H3 -1.77 0.93 1.60; H4 -0.11 2.51 2.49; Ni(s) -0.38 1.98 -0.80; Si(s) 1.57 0.83 0.06; Si(s) -2.26 0.84 0.03"}}, "run_times": ["a search for a fragment's poses with the learned potential PET-MAD (112 atoms): 309 s on 16 vCPUs (Intel Xeon).", "a search for a step's saddles with the learned potential PET-MAD (112 atoms): 1,732 s on 16 vCPUs (AMD EPYC).", "rev-vdW-DF2 search for a saddle and its ends in our DFT code, with the learned potential PET-MAD choosing the steps (112 atoms): 932 s on 16 vCPUs (AMD EPYC).", "rev-vdW-DF2 relaxation of a slab in our DFT code (108 atoms): 33 s on 16 vCPUs (AMD EPYC).", "rev-vdW-DF2 single point on a slab in our DFT code, with a search for lower electronic states, 3 runs (108 to 112 atoms): 26 to 688 s each on 16 vCPUs (AMD EPYC, Intel Xeon).", "r²SCAN+rVV10 single point on a slab in our DFT code, with a search for lower electronic states, 2 runs (108 to 112 atoms): 128 to 670 s each on 16 vCPUs (AMD EPYC, Intel Xeon).", "optB88-vdW single point on a slab in our DFT code, with a search for lower electronic states, 2 runs (108 to 112 atoms): 47 to 111 s each on 16 vCPUs (AMD EPYC, Intel Xeon).", "RPBE single point on a slab in our DFT code, with a search for lower electronic states, 2 runs (108 to 112 atoms): 45 to 114 s each on 16 vCPUs (AMD EPYC, Intel Xeon).", "searches for saddles and their ends with a learned potential, and not DFT (112 atoms): 6 s on one shared H100.", "rev-vdW-DF2 force constants of an adsorbate by finite differences in our DFT code (112 atoms): 696 s on 16 vCPUs (Intel Xeon)."]}